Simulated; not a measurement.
{"formula": "Ru5AlSi4", "space_group": "P4/mmm", "property": "Bader charges", "method": {"name": "r²SCAN, with Bader's analysis of the density", "program": "our DFT code", "known_error": "In our tests on over 100 crystals, our DFT code's and VASP's mean charges of an element differed by 0.01 e in the median, and by about 0.3 e at most, in perchlorates, where our DFT code's match a calculation with all the electrons."}, "notes": ["Sites are numbered by element in the order of the structure's list, and are given only where an element's atoms differ by 0.05 e or more.", "A Bader charge is not an oxidation state: in a salt it's usually smaller, and in an alloy it also counts how the atoms share the space.", "Our own script averages the atoms' charges, and gives any maximum of the density on a bond between two like atoms of a non-metal or metalloid to those atoms.", "Electrons between the atoms, as in an electride, count as an atom's unless the density has a maximum there."], "values": {"mean_charges_e": {"Ru": -1.08, "Al": 2.11, "Si": 0.82}, "charges_of_unlike_sites_e": {"Ru1": -0.74, "Ru2": -0.75, "Ru3": -1.58}, "mean_basin_volumes_Å3": {"Ru": 16.4, "Al": 4.8, "Si": 9.5}}, "structure": {"cell": {"a": 2.921, "c": 14.647}, "sites": [["Ru", "1a", 0, 0, 0], ["Ru", "2g", 0, 0, 0.1971], ["Ru", "2g", 0, 0, 0.3928], ["Al", "1d", 0.5, 0.5, 0.5], ["Si", "2h", 0.5, 0.5, 0.1003], ["Si", "2h", 0.5, 0.5, 0.3022]], "relaxed_in": "r²SCAN", "starting_structure": "a calculated one from the Open Quantum Materials Database"}, "ground_state": {"method": "r²SCAN", "program": "our DFT code", "energy_above_hull_meV_per_atom": 4, "magnetic_order": "none"}, "run_times": {"this_property": ["Our DFT code, r²SCAN single point with Bader charges (10 atoms, 864 k-points): 33 s on 4 vCPUs (AMD EPYC)."]}}